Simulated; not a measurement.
{"material": "amorphous In₆₉Zn₂₁W₁₀ oxide", "family": "amorphous oxide semiconductors", "design": {"base": "In", "second": "Zn", "second_percent": 21, "third": "W", "third_percent": 10, "fourth": null, "fourth_percent": 0}, "nominal_atomic_percent": {"In": 27.11, "O": 60.71, "W": 3.93, "Zn": 8.25}, "method": "The learned potential PET-MAD-S 1.6 cooled 6 melts of about 101 atoms (starting temperature 3100 to 3400 K) at 69 to 210 K/ps, with its pressure corrected to DFT's, to 45% of their starting temperature, and then to 300 K in a few ps. r²SCAN+rVV10 then relaxed each glass's atoms and volume at 0 K. Springs kept the hot anions from pairing. So fast a quench leaves more disorder than a real glass has, and the composition may really crystallise or unmix. VASP then calculated the cells in r²SCAN+rVV10 at one k-point, without spin. A cell counts as relaxed if no force is over 0.15 eV/Å. A learned potential proposes how the ions follow a strain or a field, and directions in which it slides are pinned. That can leave one cell's modulus a fifth too high. The moduli are Voigt's averages, an upper bound. Neighbours are counted within 1.32 times the cation's usual distance to its three nearest anions, and their means are over the cations. The mean bond length averages each kind of bond's median. The formation energy is from the elements' crystals and molecules, whose runs had their own cutoff and k-meshes, with no correction. The electrons' responses are plain r²SCAN's. ε∞ is from our DFT code, by perturbation theory on a 3×3×3 mesh, with the cells as VASP had relaxed them. The ions' part of κ is VASP's, with Born charges from a finite field at one k-point. The spectrum is VASP's, of independent electrons on a 3×3×3 mesh, with the empty bands raised by HSE06's shift. Tauc's line is fitted where α is 30,000 to 200,000 per cm, and no gap is given where it ends well below the cells' lowest transitions. The index is at 633 nm, from our DFT code's ε∞, with that spectrum's dispersion.", "check_against_measurements": {"summary": "Against measurements on dense films and bulk glasses of oxides and oxynitrides, this method's mean error, and its root-mean-square error in a change, were: density 1% low and 5% (45 cases); Young's modulus 18% low and 21% (29 cases); index 1% high and 3% (34 cases); dielectric constant κ 3% low and 37% (76 cases); Tauc gap 13% low and 23% (31 cases, and 1 with no value). Over amorphous materials of all sorts, they were 1% high and 2% for 50 bond lengths, and 1% high and 13% for 53 coordination numbers. No formation energy or thermal conductivity was compared. Those cases had ε∞ from VASP's finite field at one k-point, so the index and κ with our DFT code's ε∞ haven't been compared with measurements.", "properties": {"density": {"bar": "met", "least_change_taken_as_resolved": "12%"}, "Young's modulus": {"bar": "missed, with an error in a change of 21% (23% among films), against a bar of 11% and 64% for predicting no change", "least_change_taken_as_resolved": "26%"}, "refractive index": {"bar": "missed, with an error in a change of 4.1% among films, against a bar of 3.5% and 19% for predicting no change", "least_change_taken_as_resolved": "7%"}, "dielectric constant κ": {"bar": "missed, with an error in a change of 37% (45% among films), against a bar of 15% and 90% for predicting no change", "least_change_taken_as_resolved": "57%"}, "mean bond length": {"bar": "missed, with an error in a change of 2.7% among films, against a bar of 2% and 22% for predicting no change", "least_change_taken_as_resolved": "4%"}, "mean coordination number": {"bar": "missed, with an error in a change of 13% (15% among films), against a bar of 10% and 69% for predicting no change", "least_change_taken_as_resolved": "17%"}}}, "density_g_per_cm3": {"mean": 6.691, "standard_error": 0.085, "cells": 6}, "youngs_modulus_gpa": {"mean": 88.8, "standard_error": 5.307, "cells": 6}, "refractive_index": {"mean": 2.154, "standard_error": 0.011, "cells": 4}, "static_dielectric_constant": {"mean": 17.332, "standard_error": 1.151, "cells": 4}, "tauc_gap_ev": {"mean": 2.609, "standard_error": 0.053, "cells": 4}, "mean_coordination": {"mean": 5.311, "standard_error": 0.073, "cells": 6}, "mean_bond_length_angstrom": {"mean": 2.099, "standard_error": 0.004, "cells": 6}, "formation_energy_ev_per_atom": {"mean": -1.805, "standard_error": 0.008, "cells": 6}, "reuss_lower_bound_on_youngs_modulus_gpa": 76.777, "neighbours": {"In": {"O": {"number": 5.585, "median_distance_angstrom": 2.156}}, "O": {"In": {"number": 2.489, "median_distance_angstrom": 2.156}, "W": {"number": 0.342, "median_distance_angstrom": 1.855}, "Zn": {"number": 0.603, "median_distance_angstrom": 2.001}}, "W": {"O": {"number": 5.25, "median_distance_angstrom": 1.855}}, "Zn": {"O": {"number": 4.44, "median_distance_angstrom": 2.001}}}, "spectrum": {"note": "Near and below the gap it includes the defect states that so fast a quench leaves.", "photon_energy_ev": [1.6, 2.1, 2.6, 3.1, 3.6, 4.1, 4.6, 5.1, 5.6], "epsilon_2": [0.0, 0.0, 0.057, 0.262, 0.663, 1.112, 1.632, 2.242, 2.748]}, "notes_on_the_results": {"remarks": ["1 of the 6 melts showed Bragg peaks at first, and ended amorphous only when cooled again, faster.", "HSE06's highest filled and lowest empty levels at Γ, which may be a defect's, lie 2.33, 2.55, 2.46, 2.46 eV apart in the cells. It puts the six levels on each side of the gap 1.10 eV further apart, on average, than r²SCAN does.", "Tauc's line is fitted to the cells' mean r²SCAN spectrum of independent electrons, raised by that much, where α is 30,000 to 200,000 cm⁻¹. α first reaches 10,000 cm⁻¹ at 2.95 eV and 100,000 cm⁻¹ at 4.15 eV.", "The cells' own indices are 2.158, 2.123, 2.179, 2.155, and those cells' mean density is 6.716 g/cm³."]}, "run_times": ["r²SCAN response to a field in our DFT code, 4 runs (97 to 104 atoms): 32 to 41 s each on one H100."]}